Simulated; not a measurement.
{"formula": "GdCuSb2", "space_group": "P4/nmm", "property": "magnetic moments under pressure", "method": {"name": "r²SCAN, from cells of slightly less and more volume with the shape and atoms relaxed, at 0 K", "program": "dft", "known_error": "In our tests of r²SCAN on three strongly magnetic metals, the net moment's fall with pressure was within 12% of the measured one in two of them, but three times too small in YFe₂, and in 29 crystals whose d ln m/d ln V was 1 or more, another meta-GGA found no magnetic order in half, and typically differed by a factor of two in the rest."}, "notes": ["The values leave out spin–orbit coupling.", "The remaining notes are on the crystal's structure and ground state.", "r²SCAN can choose the wrong magnetic order in a metal."], "caution": "The crystal's structure or ground state is in some doubt; see the notes after the results.", "values": {"log_moment_slope_with_log_volume": 0.02, "hydrostatic_bulk_modulus_GPa": 72.3}, "structure": {"origin_choice": 2, "cell": {"a": 4.284, "c": 10.089}, "sites": [["Gd", "2c", 0.25, 0.25, 0.2522], ["Cu", "2a", 0.75, 0.25, 0], ["Sb", "2b", 0.75, 0.25, 0.5], ["Sb", "2c", 0.25, 0.25, 0.845]], "relaxed_in": "r²SCAN", "starting_structure": "a calculated one from the Materials Project"}, "ground_state": {"method": "r²SCAN", "program": "dft", "energy_above_hull_meV_per_atom": 0, "magnetic_order": "antiferromagnetic", "kind_of_order_is_decided_in_this_method": false}, "notes_on_the_results": {"notes": ["With 2% less and more volume (steps of 0.02 in ln V), and the shape and atoms relaxed, in the same magnetic order, the pressure changes by +1.51 and −1.38 GPa, which is a bulk modulus of 72.3 GPa. Each 1% of volume changes a by 0.22% and c by 0.55%.", "The integral of the spin density's size, which is 1.83 μB per atom, changes by −0.03% when squeezed and by +0.03% when stretched, so d ln m/d ln V is 0.02.", "The remaining notes are on the crystal's structure and ground state.", "The magnetic order is undecided, since the lowest states are too close to rank with confidence."]}, "run_times": {"this_property": ["r²SCAN relaxation in a fixed cell, 7 runs (16 atoms, 240 k-points, spin-polarised): from 43 s (1 step) to 1.9 min (6 steps) on 16 vCPUs (AMD EPYC), summing to 9.5 min."]}}